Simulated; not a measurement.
{"step": "Ir(EtCp)(cod)* → Ir(cod)* + (EtCp)*", "covered_by": "O*, 12 in the cell, or 7.4 a nm²", "abbreviations": {"EtCp": "ethylcyclopentadienyl, C7H9", "cod": "1,5-cyclooctadiene, C8H12"}, "face": "Ir(111)", "about": "Part of a network of reactions for the thermal atomic layer deposition of Ir on itself. The slab was cut from the crystal at rev-vdW-DF2's lattice (a = 3.859 Å), and is 11.1 Å thick, with its lowest 67% of atoms held. In rev-vdW-DF2's tests of this slab with Cl, CO and an adatom, a finer k-mesh than the energies' moved an energy of adsorption by up to 0.02 eV (1.0%), a wider cell (where the site was the same) by 0.05 eV (2.3%), and more held layers by 0.06 eV (2.9%), where the percentages are of those energies' mean size.", "method": "Plane-wave PAW DFT in our DFT code. rev-vdW-DF2 made the structures and vibrations, from starts that learned potentials proposed, and r²SCAN+rVV10, optB88-vdW and RPBE are single points on those structures. optB88-vdW is close kin to rev-vdW-DF2, so their agreement shows little. RPBE has no dispersion, so it binds large fragments too weakly, to the slab and to each other. A star marks what is adsorbed. Energies are electronic, with no zero-point energy unless they say so. PET-MAD ran with D3 dispersion. The slab is Ir150, with its lowest 100 atoms held, in a cell of 1.61 nm² by 32.5 Å, with a dipole correction. Its k-mesh is 2×2 shifted for structures and 3×3 shifted for energies, which are extrapolated from a Gaussian smearing of 0.2 eV. Each energy had a search for lower electronic states. rev-vdW-DF2's also tested for a magnet, and the other methods have spin only where it found one. In a bond or a structure the slab's atoms are marked (s) and the layer's (l), and z is from the slab's highest atom under the layer alone. Atoms count as bonded within 1.22 times the sum of their covalent radii plus 0.1 Å, and hollows of different stacking aren't told apart. Wavenumbers are with the slab held still, so by the reduced mass the stretch of a bond to one of its atoms is too low, by up to about half where that atom is much the lighter. The layer is held still too, so the stretch of a heavy atom's bond to one of its light atoms can be several times too low. The layer's copies are spectators, and whatever the equation names is added to them. Every structure has that same count, which stay whole on the slab but are arranged anew, and its energy is taken against the layer alone, as its own search arranged it, which needn't be the lowest way. What is added can squeeze the spectators into the rest of a small cell, which can cost more than on a wide face at this coverage. Only a metal atom that is added, bare or in a complex, may bond to spectators, and not if one of its ligands is their like. Any other bond to one counts as another species, and so as another step. Whether such a layer would form, or last at a process's temperature, isn't tested here. Each reactant and product is at its lowest found, in a cell of its own with the whole layer. But Ir(EtCp)(cod)* was sought by landing the free molecule, so a lower form may lie behind a barrier. A path may pass through such a form, and the values still count from the given one.", "the_layer_alone_in_rev-vdW-DF2": {"copies_by_their_bonds": {"O to 3 Ir": 12}}, "search": "The learned potential PET-MAD began 64 scans, tried tops in 64 further arrangements of the spectators, and refined the lowest.", "known_errors": ["Against 15 barriers of small molecules on Ru, Rh, Ir and NiAl, derived from measurements (three are those of functionals that match molecular beams, one of them RPBE), the mean absolute error was 0.41 eV (46% of the mean size) in rev-vdW-DF2, 0.50 (55%) in r²SCAN+rVV10, 0.35 (39%) in optB88-vdW and 0.16 (18%) in RPBE. On average rev-vdW-DF2 put the 7 from the gas 0.56 eV (77%) too low, the 5 splittings on the surface 0.29 eV (31%) too low and the 3 recombinations 0.28 eV (22%) too high. In rev-vdW-DF2, 29 differences between them of over 0.2 eV (0.87 on average) were 58% off, and 86% had the right sign. So rev-vdW-DF2 missed our pass mark (0.2 eV and 25%, with differences under 50% off and 85% right in sign). RPBE met it. Trends between faces are barely tested. No measured case had a halogen, a precursor or a large ligand, or was on Mo or a silicide.", "In all 26 whole reactions that were checked against tabulated enthalpies (of metal halides, carbonyls and RuO₄), all four methods put the way from the gaseous precursor to the film too far uphill, by a mean 1.6 to 1.9 eV a molecule (47% to 57% of the mean size). Their spread doesn't show this error, and how it's shared among the steps is unknown.", "That check is of clean faces. Among spectators only two values were checked, water's binding among O on Ru and CO's barrier to burning among O on Rh (with 0.44 of a layer, against the measured 0.5), and the mean absolute error was 0.18 eV (20% of the mean size) in rev-vdW-DF2, 0.33 (37%) in r²SCAN+rVV10, 0.18 (21%) in optB88-vdW and 0.27 (30%) in RPBE. These are too few for a pass.", "A lower arrangement may exist. A fragment that is no step's reactant has seldom had such a start.", "Of 161 random states and tops on covered faces, a search twice as long from another seed found one lower by over 0.1 eV for 29 (18%), by 1.12 eV at most, and only a higher one for 25. It found one for 1 of the 2 that had none.", "In 14 random cases with no spin in the narrower cells, VASP's r²SCAN+rVV10 gave the saddles' heights over their two ends within 0.008 eV of this program's on average (1.0% of their mean size), and 0.04 eV at worst."], "outcome": "Its barrier is unknown, which doesn't show that the step is slow. DFT converged no saddle on the lowest proposed path, and gave no sound estimate of its top.", "notes": ["Ir(EtCp)(cod)* is bound differently on the clean face (C to 1 Ir), so the two faces' values are of unlike states."], "doubts": ["Some of these results are doubtful; see the notes after them."], "notes_on_the_results": {"doubts": ["Ir(EtCp)(cod)* has no bond to the surface, but a Bader charge of +0.52 e in rev-vdW-DF2. The energy of such a transfer of charge depends on the cell's area, and these functionals tend to overstate it."]}, "run_times": ["a search for a fragment's layers with the learned potential PET-MAD (179 atoms): 2,130 s on 16 vCPUs (AMD EPYC).", "anneals by molecular dynamics, and relaxations with a learned potential, and not DFT (162 atoms): 146 s on one shared H100.", "relaxations with a learned potential, and not DFT (162 atoms): 1 s on one shared H100.", "rev-vdW-DF2 relaxation of a slab in our DFT code, 4 runs (162 atoms): 179 to 242 s each on 16 vCPUs (AMD EPYC).", "a run of our DFT code that needed more memory, 2 runs (162 atoms): 199 to 237 s each on 16 vCPUs (AMD EPYC).", "rev-vdW-DF2 single point on a slab in our DFT code, with a search for lower electronic states, 2 runs (162 atoms): 723 to 805 s each on 32 vCPUs (AMD EPYC, Intel Xeon).", "a search for a fragment's poses with the learned potential PET-MAD (187 atoms): 888 s on 16 vCPUs (AMD EPYC).", "a search for a step's saddles with the learned potential PET-MAD, 2 runs (187 to 199 atoms): 2,941 to 12,326 s each on 16 vCPUs (AMD EPYC).", "a search for a fragment's poses among spectators with the learned potential PET-MAD (199 atoms): 692 s on 16 vCPUs (AMD EPYC).", "rev-vdW-DF2 search for a saddle and its ends in our DFT code, with the learned potential PET-MAD choosing the steps (199 atoms): 27,039 s on 16 vCPUs (AMD EPYC).", "r²SCAN+rVV10 single point on a slab in our DFT code, with a search for lower electronic states (162 atoms): 968 s on 16 vCPUs (AMD EPYC).", "optB88-vdW single point on a slab in our DFT code, with a search for lower electronic states (162 atoms): 267 s on 16 vCPUs (AMD EPYC).", "RPBE single point on a slab in our DFT code, with a search for lower electronic states (162 atoms): 201 s on 16 vCPUs (AMD EPYC).", "rev-vdW-DF2 single point on a slab in our DFT code, with a search for lower electronic states (162 atoms): 91 s on 16 vCPUs (AMD EPYC).", "rev-vdW-DF2 relaxation of a held top in our DFT code, with the learned potential PET-MAD choosing the steps (199 atoms): 753 s on 16 vCPUs (AMD EPYC)."]}